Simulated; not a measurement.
{"formula": "CsRbBe2As2", "space_group": "Cm", "property": "electric field gradients and quadrupole couplings", "method": {"name": "r²SCAN+rVV10", "program": "dft", "known_error": "In our tests on 74 crystals, 83 quadrupole couplings of various elements lay typically 10% from the measured ones, and within 25% four times in five, though small ones can be far off."}, "notes": ["The gradients are for atoms at rest. Vzz is the tensor's principal value of largest size. A coupling is the size of eQVzz/h, for the isotope's tabulated quadrupole moment Q (Stone, IAEA, INDC(NDS)-0833, 2021). A site's number counts its element's sites in the structure's order.", "The remaining notes are on the crystal's structure and ground state.", "The gap in r²SCAN+rVV10 is typically 20 to 30% too narrow, by our tests."], "values": {"sites": {"Cs": {"Vzz_1e21_V_per_m2": 6.32, "asymmetry": 0.12, "isotope": "133Cs", "quadrupole_coupling_size_MHz": 0.524, "highest_NQR_line_MHz": 0.112}, "Rb": {"Vzz_1e21_V_per_m2": 2.8, "asymmetry": 0.17, "isotope": "87Rb", "quadrupole_coupling_size_MHz": 9.04, "highest_NQR_line_MHz": 4.54}, "Be1": {"Vzz_1e21_V_per_m2": 0.84, "asymmetry": 0.21, "isotope": "9Be", "quadrupole_coupling_size_MHz": 1.07, "highest_NQR_line_MHz": 0.541}, "Be2": {"Vzz_1e21_V_per_m2": 0.85, "asymmetry": 0.2, "isotope": "9Be", "quadrupole_coupling_size_MHz": 1.08, "highest_NQR_line_MHz": 0.545}, "As1": {"Vzz_1e21_V_per_m2": 3.84, "asymmetry": 0.42, "Vzz_axis": "at 81° to its shortest bond (to Be)", "isotope": "75As", "quadrupole_coupling_size_MHz": 28.9, "highest_NQR_line_MHz": 14.9}, "As2": {"Vzz_1e21_V_per_m2": 4.37, "asymmetry": 0.25, "Vzz_axis": "at 86° to its shortest bond (to Be)", "isotope": "75As", "quadrupole_coupling_size_MHz": 32.9, "highest_NQR_line_MHz": 16.6}}}, "structure": {"cell": {"a": 13.736, "b": 3.85, "c": 6.463, "beta": 106.12}, "sites": [["Cs", "2a", 0, 0, 0], ["Rb", "2a", 0.1801, 0, 0.6195], ["Be", "2a", 0.3067, 0, 0.2298], ["Be", "2a", 0.8741, 0, 0.3879], ["As", "2a", 0.4491, 0, 0.5029], ["As", "2a", 0.7323, 0, 0.1129]], "relaxed_in": "r²SCAN+rVV10", "starting_structure": "a calculated one from the Open Quantum Materials Database"}, "ground_state": {"method": "r²SCAN+rVV10", "program": "dft", "energy_above_hull_meV_per_atom": 6, "magnetic_order": "none"}, "notes_on_the_results": {"notes": ["By Löwdin's projections, As1's p orbital along the axis of Vzz holds 1.36 electrons, and the two across it 1.24 each on average; As2's p orbital along the axis of Vzz holds 1.38 electrons, and the two across it 1.24 each on average. These counts move charge from anions to cations, so they compare only between sites with like neighbours, and to about 0.03 electron. In our tests an imbalance of under 0.2 electron followed the gradient poorly."]}, "run_times": {"this_property": ["r²SCAN+rVV10 single point with electric field gradients (6 atoms, 240 k-points): 32 s on 4 vCPUs (Intel Xeon).", "r²SCAN+rVV10 single point (6 atoms, 240 k-points): 45 s on 4 vCPUs (Intel Xeon).", "Together these used 5.1 vCPU-minutes."]}}